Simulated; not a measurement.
{"formula": "Cs2ZnZrS4", "space_group": "Fddd", "property": "refractive index and optical absorption", "method": {"name": "r²SCAN+rVV10 by independent particles, moved to HSE06's gap, without excitons, local fields, phonons or spin–orbit coupling", "program": "dft", "known_error": "In our tests on 54 crystals with direct gaps over 1.2 eV, it missed the refractive index measured below the gap by 3% on average, while Abbe numbers were about a quarter too high, and absorption near the edge was often only half the measured."}, "notes": ["The remaining notes are on the crystal's structure and ground state.", "The gap in r²SCAN+rVV10 is typically 20 to 30% too narrow, by our tests."], "structure": {"origin_choice": 2, "cell": {"a": 5.891, "b": 13.97, "c": 24.94}, "sites": [["Cs", "16g", 0.125, 0.125, 0.4478], ["Zn", "8a", 0.125, 0.125, 0.125], ["Zr", "8b", 0.125, 0.125, 0.625], ["S", "32h", 0.1199, 0.2792, 0.3226]], "relaxed_in": "r²SCAN+rVV10", "starting_structure": "a calculated one from the Alexandria database"}, "values": {"refractive_index_at_long_wavelengths": 2.02, "electronic_permittivity": 4.09, "refractive_index_at_589_nm": 2.1, "refractive_index_at_589_nm_by_polarisation": {"along a": 2.18, "along b": 2.07, "along c": 2.04}, "birefringence_at_long_wavelengths": 0.121, "birefringence_at_589_nm": 0.142, "abbe_number": 18, "onset_of_direct_absorption_at_1_per_μm_eV": 4.34, "onset_above_band_gap_eV": 0.27, "onset_of_direct_absorption_at_10_per_μm_eV": 4.44, "direct_absorption_at_589_nm_per_μm": 0, "efficiency_of_an_ideal_solar_cell_0.5_μm_thick_by_direct_absorption_percent": 0.0}, "ground_state": {"method": "r²SCAN+rVV10", "program": "dft", "energy_above_hull_meV_per_atom": 69, "magnetic_order": "none"}, "notes_on_the_results": {"notes": ["Every transition is moved up by 0.66 eV, which makes the least direct gap 4.07 eV, as in HSE06. That is also its band gap.", "The transition across r²SCAN+rVV10's least direct gap, at Γ, is forbidden or nearly so: its Kane energy 2|p|²/m is under 0.01 eV. The first transition at that point whose mean Kane energy is 1 eV or more lies 0.34 eV higher.", "Some polarisation reaches 1 per μm at 4.13 eV, and at 4.41 eV all of them do, a spread of 0.28 eV. By axis, it is first reached at 4.13 eV along a, 4.41 eV along b and 4.41 eV along c.", "Up to 11 eV, the mean ε₂, smoothed by 0.1 eV, has peaks of 5.2 at 5.3 eV and 7.5 at 6.2 eV.", "The onsets share the error of HSE06's gap. In our tests on crystals other than halides to which it gave 4 to 6 eV, HSE06 missed 14 measured band gaps by 0.4 eV on average, nearly always too narrow, and 28 edges of absorption by as much, either way."]}, "run_times": {"this_property": ["HSE06 single point with band energies (16 atoms, 15 k-points, bands at 6 k-points): 26 s on 16 vCPUs (Intel Xeon).", "r²SCAN+rVV10 single point with independent-particle optics (16 atoms, 40 k-points, 165 bands, k·p interpolation between the k-points): 2.7 min on 4 vCPUs (Intel Xeon).", "r²SCAN+rVV10 single point with independent-particle optics (16 atoms, 40 k-points, 1 k-point for the optics, 47 empty bands): 90 s on 4 vCPUs (Intel Xeon).", "Together these used 24 vCPU-minutes."]}}